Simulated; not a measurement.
{"material": "amorphous SiO₂/largely crystalline HfO₂ with an oxide layer of Rb, at 10.9×10¹⁴ cations/cm²", "family": "thinner and thicker dipole layers between amorphous silica and largely crystalline hafnia", "design": {"dopant": "Rb", "codopant": null, "share": 50, "cations": 12}, "added_cations_1e14_per_cm2": {"Rb": 10.88}, "method": "Learned potentials made this structure. NEP89 quenched the two films, and PET-MAD relaxed them, and then, with every mass set to 25 u, melted the middle of the stack at 5000 K, held it at 3200 K for 4.5 ps, cooled it to 1400 K in 9 ps and then to 100 K, and relaxed it. r²SCAN at 500 eV (PAW, Γ point, dipole correction) then relaxed it for up to 12 steps, towards 0.12 eV/Å. Atoms tagged 0 stayed where the potentials put them, and those tagged 2 moved as one body. The undoped stacks' and crystalline oxides' values were calculated beforehand in the DFT code, with the same PAW files. A threshold shift is the vacuum step of a blank, which is the same stack with a layer of HfO₂, less this stack's. The blank's layer has as many cations as this one. What HSE06 adds to the blank is taken from a blank with eight. No cell was tested for whether bonds still join the silica to the hafnia.", "check_against_measurements": "At this dose the method failed its check. With La, Al and Y, mean shifts from the blank were 0.37 V off, where predicting no shift gives 0.29, though the three came out in the measured order. From the stack with no layer, which wasn't the check's zero, they were 0.20 V off. The measured values were interpolated or scaled from other doses, and the other elements and quantities are unchecked at this one. No measured shift was compared for Rb.", "limits": "There is no silicon channel, gate metal or fixed charge, and the layer was put at the interface by hand. The potentials have no explicit long-range electrostatics. PET-MAD's energies favour large dipoles more than r²SCAN's do, so it probably exaggerates differences between layers. The slab's free faces can set its gap. The melt's height is fixed by an assumed volume for each oxide, which the added thickness mostly repeats.", "note": "This is one small glass. Its step scatters from glass to glass by 0.6 to 1.2 V, depending on the layer, so only the mean of many is a prediction. A state's shares are as the DFT code divides it among the atoms, and another division would give other shares.", "zero_of_the_shifts": "The blank only adds HfO₂ to HfO₂, which should shift nothing, yet its vacuum step lies 0.41 ± 0.05 V from that of the stack with no layer, for an unknown cause. So the zero of these shifts is unsure by about that much, and those from the blank were mostly more negative than the measured ones.", "threshold_shift_of_all_cells_V": {"mean": -2.973, "standard_error": 0.124, "cells": 98, "mean_from_the_stack_with_no_layer": -2.576}, "r2SCAN": {"vacuum_step_hafnia_less_silica_eV": -1.222, "slab_gap_eV": 3.281, "highest_filled_state_shares": {"Si": 0.04, "O": 0.93, "Hf": 0.0, "Rb": 0.03}, "lowest_empty_state_shares": {"Si": 0.0, "O": 0.39, "Hf": 0.61, "Rb": 0.0}, "threshold_shift_V": -0.69, "largest_force_left_eV_per_angstrom": 0.057, "dopants": {"Rb": {"effective_coordination_number": 5.25, "oxygen_bond_angstrom": 2.898, "share_of_its_oxygens_on_Si": 0.6, "share_of_its_oxygens_on_Hf": 0.42}}, "Si_O_Si_bridges": 45, "oxygens_on_one_Si": 7, "O_O_bonds": 0}, "structure_from_the_learned_potentials": {"cell_angstrom": [10.5, 10.5, 31.0], "elements": "Si O Si O O O O O O Si O O O O Si Si O Si O Si O O O O Si O Si Si O O Si O O Si Si Si O O O Si O Si O O O Si Si Si Si O O O O O O O O O O O Si Si O O Si O O Si O O O O O O O Hf Hf O O Hf O O O Hf O O Hf O Hf O O Hf O Hf O O Hf Hf O O Hf O O Hf O O O O Hf Hf Hf O O O O O Hf O Hf O O O O O O O O Hf Hf O O O Hf Hf Hf O O O O O O Hf Hf O O Rb Rb Rb Rb O O O O Rb Rb Rb Rb Rb Rb Rb Rb O", "tags": "000101000011010100011110011110011111011001010010000110010001110111100011112121111121212121212111112212112121222211122122222112111221221212221222111111111111111111", "positions_angstrom": [[9.522, 5.212, 6.548], [1.116, 10.161, 7.758], [8.882, 2.516, 6.541], [2.901, 0.356, 9.542], [2.77, 6.05, 5.715], [3.886, 6.069, 14.679], [8.828, 3.955, 5.764], [6.67, 3.954, 9.114], [2.35, 8.626, 5.833], [1.227, 9.735, 6.169], [6.781, 0.708, 14.848], [5.142, 2.753, 15.606], [7.623, 1.512, 6.274], [4.352, 8.529, 10.036], [9.323, 7.994, 6.487], [2.568, 5.272, 9.156], [2.025, 3.406, 5.453], [4.542, 7.228, 8.998], [2.175, 1.933, 7.504], [3.34, 3.468, 11.289], [8.812, 2.726, 12.745], [0.228, 1.218, 9.346], [3.806, 4.538, 12.43], [5.944, 7.46, 8.18], [6.15, 8.318, 6.8], [2.63, 2.211, 12.095], [5.319, 1.304, 14.969], [0.254, 7.683, 9.531], [2.224, 4.166, 10.335], [8.635, 5.38, 7.915], [1.447, 2.0, 6.046], [8.705, 0.991, 10.706], [6.703, 2.308, 11.041], [2.814, 10.223, 15.564], [2.647, 7.192, 14.445], [4.262, 6.055, 13.0], [1.71, 0.561, 5.325], [4.42, 2.898, 10.216], [4.617, 1.172, 13.42], [3.375, 7.465, 6.284], [9.518, 6.581, 5.705], [8.344, 2.487, 11.284], [7.717, 8.217, 6.38], [4.089, 5.851, 9.682], [3.365, 7.484, 7.909], [2.111, 4.739, 6.429], [2.981, 9.421, 10.356], [8.258, 4.146, 8.891], [6.875, 0.624, 7.44], [3.033, 4.495, 7.724], [9.944, 7.774, 7.994], [2.984, 8.638, 15.189], [3.021, 7.181, 12.799], [5.924, 9.937, 6.892], [8.842, 2.826, 8.139], [9.786, 9.253, 9.956], [4.935, 7.755, 5.828], [0.576, 4.932, 6.927], [10.242, 9.147, 5.799], [1.662, 8.57, 10.116], [9.369, 0.196, 9.447], [5.904, 2.624, 9.66], [5.98, 1.523, 8.432], [10.059, 6.916, 10.753], [3.146, 0.856, 12.856], [8.814, 3.868, 10.404], [1.882, 10.483, 16.852], [1.67, 0.915, 8.656], [10.326, 1.927, 6.169], [8.086, 10.448, 8.285], [1.373, 6.314, 9.074], [3.136, 10.033, 11.898], [6.926, 1.39, 19.799], [8.573, 1.193, 21.949], [1.454, 4.613, 25.67], [8.446, 10.373, 19.95], [8.459, 6.058, 24.14], [2.323, 2.762, 19.519], [5.019, 6.176, 22.083], [3.152, 9.97, 21.349], [1.118, 4.928, 17.998], [1.818, 8.498, 21.44], [6.702, 2.222, 23.664], [10.362, 2.174, 21.481], [1.447, 2.169, 25.607], [7.661, 3.859, 21.354], [3.203, 3.465, 25.246], [4.481, 8.484, 21.022], [6.704, 3.472, 25.25], [2.896, 0.076, 19.543], [4.957, 9.863, 25.667], [3.254, 6.901, 21.49], [10.201, 7.465, 23.649], [8.431, 5.169, 20.151], [10.017, 3.631, 20.132], [9.776, 8.922, 20.398], [6.558, 7.5, 21.453], [3.179, 2.537, 21.502], [6.707, 10.192, 23.853], [8.46, 9.87, 25.664], [6.55, 2.28, 21.458], [3.207, 4.936, 23.855], [1.494, 3.555, 21.79], [10.384, 7.537, 21.523], [10.204, 10.191, 23.843], [2.974, 5.907, 19.829], [3.202, 2.215, 23.659], [0.211, 2.165, 17.325], [4.957, 0.806, 24.144], [10.207, 8.718, 25.233], [1.455, 0.803, 24.132], [10.196, 2.219, 23.653], [1.654, 0.944, 21.982], [8.294, 4.632, 18.219], [8.474, 6.564, 21.942], [8.455, 2.177, 25.616], [4.957, 6.054, 24.143], [9.666, 4.213, 15.518], [3.208, 8.717, 25.237], [6.717, 7.47, 23.658], [3.21, 7.463, 23.654], [3.209, 10.188, 23.846], [4.951, 4.615, 25.675], [8.186, 9.968, 18.125], [4.624, 0.902, 21.965], [1.456, 7.422, 25.602], [4.87, 3.376, 21.087], [1.417, 1.197, 18.569], [1.292, 4.774, 20.028], [8.467, 7.426, 25.615], [6.706, 4.942, 23.861], [7.082, 9.255, 20.898], [8.455, 0.81, 24.138], [1.456, 6.049, 24.136], [10.009, 4.016, 17.337], [4.95, 2.172, 25.62], [1.412, 6.083, 22.008], [4.962, 7.422, 25.613], [8.456, 4.62, 25.671], [10.206, 4.936, 23.85], [10.407, 0.952, 19.845], [6.712, 8.72, 25.242], [10.202, 3.466, 25.242], [1.458, 9.863, 25.657], [1.188, 6.771, 14.815], [0.37, 8.709, 12.605], [0.196, 4.9, 12.474], [8.442, 7.493, 17.369], [5.031, 4.544, 18.511], [2.211, 0.495, 14.184], [6.892, 6.465, 19.802], [5.732, 6.426, 12.632], [4.304, 0.274, 15.852], [7.067, 4.3, 14.182], [7.432, 1.969, 17.235], [1.574, 7.713, 17.841], [7.483, 6.905, 10.567], [6.439, 10.021, 12.237], [2.495, 3.77, 15.402], [5.374, 9.755, 18.402], [9.679, 1.312, 14.786], [10.268, 6.221, 19.972]]}, "structure_after_r2SCAN": {"cell_angstrom": [10.5, 10.5, 31.0], "elements": "Si O Si O O O O O O Si O O O O Si Si O Si O Si O O O O Si O Si Si O O Si O O Si Si Si O O O Si O Si O O O Si Si Si Si O O O O O O O O O O O Si Si O O Si O O Si O O O O O O O Hf Hf O O Hf O O O Hf O O Hf O Hf O O Hf O Hf O O Hf Hf O O Hf O O Hf O O O O Hf Hf Hf O O O O O Hf O Hf O O O O O O O O Hf Hf O O O Hf Hf Hf O O O O O O Hf Hf O O Rb Rb Rb Rb O O O O Rb Rb Rb Rb Rb Rb Rb Rb O", "tags": "000101000011010100011110011110011111011001010010000110010001110111100011112121111121212121212111112212112121222211122122222112111221221212221222111111111111111111", "positions_angstrom": [[9.522, 5.212, 6.548], [1.116, 10.161, 7.758], [8.882, 2.516, 6.541], [2.91, 0.341, 9.52], [2.77, 6.05, 5.715], [4.145, 5.938, 14.505], [8.828, 3.955, 5.764], [6.67, 3.954, 9.114], [2.35, 8.626, 5.833], [1.227, 9.735, 6.169], [6.937, 0.402, 14.53], [5.545, 2.592, 15.425], [7.623, 1.512, 6.274], [4.369, 8.535, 10.01], [9.323, 7.994, 6.487], [2.578, 5.259, 9.158], [2.025, 3.406, 5.453], [4.542, 7.228, 8.998], [2.175, 1.933, 7.504], [3.36, 3.372, 11.224], [8.776, 2.747, 12.721], [0.234, 1.213, 9.355], [3.951, 4.364, 12.356], [5.944, 7.46, 8.18], [6.15, 8.318, 6.8], [2.653, 2.121, 12.051], [5.562, 1.15, 14.76], [0.273, 7.663, 9.52], [2.239, 4.138, 10.331], [8.635, 5.38, 7.915], [1.447, 2.0, 6.046], [8.7, 1.01, 10.693], [6.683, 2.313, 11.026], [3.116, 10.006, 15.392], [2.931, 7.073, 14.248], [4.468, 5.878, 12.823], [1.71, 0.561, 5.325], [4.391, 2.816, 10.115], [4.728, 1.102, 13.273], [3.375, 7.465, 6.284], [9.518, 6.581, 5.705], [8.316, 2.502, 11.263], [7.717, 8.217, 6.38], [4.091, 5.849, 9.68], [3.365, 7.484, 7.909], [2.111, 4.739, 6.429], [2.988, 9.401, 10.312], [8.258, 4.146, 8.891], [6.875, 0.624, 7.44], [3.033, 4.495, 7.724], [9.944, 7.774, 7.994], [3.441, 8.524, 14.834], [3.221, 6.98, 12.594], [5.924, 9.937, 6.892], [8.842, 2.826, 8.139], [9.778, 9.247, 9.959], [4.935, 7.755, 5.828], [0.576, 4.932, 6.927], [10.242, 9.147, 5.799], [1.666, 8.559, 10.072], [9.368, 0.193, 9.453], [5.907, 2.622, 9.639], [5.98, 1.523, 8.432], [10.112, 6.892, 10.753], [3.234, 0.78, 12.794], [8.815, 3.875, 10.396], [2.223, 9.965, 16.726], [1.67, 0.915, 8.656], [10.326, 1.927, 6.169], [8.086, 10.448, 8.285], [1.386, 6.3, 9.053], [3.148, 9.955, 11.859], [7.171, 0.771, 19.433], [8.79, 0.575, 21.592], [1.684, 3.986, 25.31], [8.676, 9.75, 19.625], [8.689, 5.431, 23.78], [2.547, 2.359, 18.986], [5.252, 5.56, 21.714], [3.39, 9.331, 21.162], [1.332, 4.459, 17.64], [2.059, 7.862, 21.024], [6.932, 1.595, 23.304], [10.577, 1.573, 21.156], [1.677, 1.542, 25.247], [7.807, 3.256, 20.929], [3.432, 2.838, 24.886], [4.7, 7.884, 20.652], [6.934, 2.845, 24.89], [3.216, -0.044, 19.55], [5.187, 9.236, 25.306], [3.495, 6.273, 21.105], [10.431, 6.838, 23.289], [8.657, 4.58, 19.794], [10.232, 3.077, 19.835], [10.04, 8.379, 20.152], [6.784, 6.881, 21.094], [3.397, 1.748, 20.916], [6.937, 9.565, 23.493], [8.69, 9.243, 25.304], [6.759, 1.641, 21.102], [3.437, 4.309, 23.494], [1.788, 2.854, 21.339], [10.617, 6.919, 21.175], [10.433, 9.564, 23.482], [3.217, 5.323, 19.44], [3.432, 1.588, 23.298], [0.441, 1.679, 16.929], [5.187, 0.179, 23.784], [10.437, 8.092, 24.872], [1.684, 0.176, 23.771], [10.426, 1.592, 23.292], [1.802, 0.267, 21.693], [8.533, 4.105, 17.828], [8.696, 5.934, 21.576], [8.685, 1.55, 25.256], [5.187, 5.427, 23.783], [10.055, 3.931, 15.148], [3.438, 8.09, 24.876], [6.947, 6.843, 23.298], [3.44, 6.836, 23.294], [3.439, 9.561, 23.486], [5.181, 3.988, 25.314], [8.464, 9.317, 17.794], [4.923, 0.238, 21.664], [1.686, 6.795, 25.242], [5.064, 2.662, 20.633], [1.619, 0.76, 18.215], [1.536, 4.198, 19.682], [8.696, 6.799, 25.254], [6.936, 4.316, 23.5], [7.294, 8.639, 20.532], [8.685, 0.183, 23.778], [1.686, 5.422, 23.776], [10.262, 3.559, 16.956], [5.18, 1.545, 25.26], [1.654, 5.436, 21.632], [5.192, 6.796, 25.252], [8.686, 3.993, 25.311], [10.436, 4.31, 23.49], [10.64, 0.417, 19.477], [6.942, 8.093, 24.882], [10.432, 2.839, 24.882], [1.688, 9.236, 25.297], [1.467, 6.764, 14.702], [0.462, 8.564, 12.627], [0.253, 4.827, 12.467], [8.191, 6.866, 16.942], [5.304, 3.899, 18.167], [2.374, 0.385, 14.156], [7.116, 5.881, 19.428], [5.935, 6.228, 12.431], [4.519, 0.22, 15.726], [7.273, 4.33, 14.224], [7.838, 1.34, 16.942], [1.427, 7.257, 17.562], [7.588, 6.932, 10.426], [6.509, 9.898, 11.997], [2.827, 3.579, 15.228], [5.53, 9.343, 18.176], [9.892, 1.079, 14.301], [10.486, 5.657, 19.608]]}, "run_times": ["melt and quench of 2 cells with the learned potential PET-MAD, 64 runs (162 atoms): 3,650 to 7,437 s each on 4 vCPUs (AMD EPYC).", "r²SCAN relaxation, 106 runs (162 atoms): 187 to 972 s each on 16 vCPUs (AMD EPYC, Intel Xeon).", "HSE06 single point, 4 runs (162 atoms): 448 to 1,031 s each on 16 vCPUs (AMD EPYC, Intel Xeon).", "r²SCAN relaxation (162 atoms): 435 s on 16 vCPUs (AMD EPYC)."]}